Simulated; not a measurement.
{"formula": "RbUBr5", "space_group": "C2/c", "property": "magnetic ground state among collinear orders", "method": {"name": "r²SCAN+U (U = 1 eV on uranium)", "program": "dft", "known_error": "On oxides and halides of Ce and uranium we have tested it on only two measured magnets, which are too few to give its error."}, "notes": ["The moments are spins alone, and a site's is that within a sphere whose radius is about 0.4 of its atom's shortest bond.", "A label such as Br2 counts that element's sites, in the structure's order.", "The values with spin–orbit coupling rest on a further run, with no atom moved and the spins started along c. All the others leave it out. A small change in an actinide's spin doesn't show that the coupling matters little.", "The moments on uranium are the spins alone, without the orbital moment, which opposes the spin and is usually as large or larger. The real moments on uranium, and their order, may be quite different, or they may vanish.", "In our tests on UO₂, CeO₂ and CeF₃, the gap in r²SCAN+U was about 1 to 3 eV too narrow (against the measured gaps in Chen and Kaltsoyannis, J. Phys. Chem. C 126, 11426, 2022; Lukens et al., Chemical Science, 2023; and Itoh et al., Journal of Luminescence, 2009).", "With spin–orbit coupling a gap in r²SCAN+U is usually too narrow, so it needn't be nearer the real one than the gap without."], "caution": "Some of these results are doubtful; see the notes after them.", "structure": {"cell": {"a": 12.788, "b": 8.422, "c": 11.529, "beta": 113.74}, "sites": [["Rb", "4e", 0, 0.4792, 0.25], ["U", "4a", 0, 0, 0], ["Br", "4e", 0, 0.0573, 0.25], ["Br", "8f", 0.1016, 0.2941, 0.023], ["Br", "8f", 0.2071, 0.142, 0.6189]], "relaxed_in": "r²SCAN+U (U = 1 eV on uranium)", "starting_structure": "a calculated one from the Alexandria database"}, "values": {"magnetic_order": "antiferromagnetic", "kind_of_order_is_decided_in_this_method": false, "net_moment_μB_per_formula_unit": 0.0, "site_moments_μB": {"U": [1.96, -1.96], "Br2": [0.03, -0.03], "Br3": [0.04, -0.04]}, "with_spin_orbit": {"sizes_of_spin_moments_μB": {"U": 1.82}}, "without_it_on_the_same_k_points": {"sizes_of_spin_moments_μB": {"U": 1.96}}, "list_of_orders": [{"order": "the ground state's order (spins opposed in all of the U–U pairs at 5.76 Å and none at 7.66 Å)", "energy_meV_per_magnetic_atom": -0.5}, {"order": "spins opposed in all of the U–U pairs at 5.76 Å and all at 7.66 Å", "energy_meV_per_magnetic_atom": -0.5}, {"order": "spins opposed in half of the U–U pairs at 5.76 Å and all at 7.66 Å", "energy_meV_per_magnetic_atom": -0.4}, {"order": "spins opposed in half of the U–U pairs at 5.76 Å and none at 7.66 Å", "energy_meV_per_magnetic_atom": -0.3}, {"order": "parallel spins", "energy_meV_per_magnetic_atom": 0}]}, "ground_state": {"method": "r²SCAN+U", "program": "dft", "energy_above_hull_meV_per_atom": 36}, "notes_on_the_results": {"notes": ["By their coarse meshes of k-points, the list's energies can be several meV off.", "The lowest orders that were compared lie within 1 meV per magnetic atom of each other, so in this method the crystal would order only below about 10 K, if at all, unless other pairs of spins couple more strongly.", "The magnetic order is undecided, since the lowest states are too close to rank with confidence. One of them has a net moment of 2.0 μB per formula unit, and the values are for another. Spins are opposed in all of the U–U pairs at 5.76 Å and in none at 7.66 Å. The spins form alternating (001) layers, 5.3 Å apart. The pairs that Br bridges at over 140° are U–Br–U at 5.76 Å (161°), all opposed.", "This is the lowest state found from 12 collinear starts. The list's distances and energies, per U, are from rougher runs with fewer k-points, on the structure relaxed from parallel spins. With the full k-points, and relaxed only where that promised a gain, this state lies 0.4 meV per U below parallel spins. Relaxing this order promised next to no gain, so its structure is the one to which the parallel start relaxed. The gap depends on the order: in r²SCAN+U and on the same k-points, another state, with a net moment of 2.0 μB per formula unit, has a gap that is 0.12 eV narrower. The list leaves out further states, from −0.1 up.", "The electrons with a U may settle in several states, and this is the lowest that a search found in this cell."]}}